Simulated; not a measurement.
{"formula": "BaS2", "space_group": "C2/c", "property": "point defect", "of": {"defect": "F on S's site"}, "method": {"name": "DD-RSH-CAM supercell at one k-point, with the atoms held where r²SCAN+rVV10 left them after a search in PBEsol, and corrected for its size", "program": "VASP 6.6.1, with our DFT code for the band gap and the permittivities, and pydefect 0.10.1 for the correction", "known_error": "Seventeen donors' levels were 0.19 eV from measured ones on average, but the six deeper than 0.1 eV were 0.4 off and the worst 1.7."}, "notes": ["Charges from +1 to −1 were calculated, in a supercell of 48 atoms whose images lie 9.5 Å apart. There, at one mean-value k-point, away from Γ, VASP relaxed twelve defect structures with PBEsol, and then, with r²SCAN+rVV10, the best at each charge that the defect held. A relaxation stops, often at its first step in the second functional, once it is predicted to gain under 4 meV more in the first or 8 meV in the second, and that gain is counted. One that runs out of steps may have up to 50 meV left. The size correction (after Kumagai and Oba) uses a static permittivity of 8.1 to 10.0 by axis.", "VASP then ran DD-RSH-CAM on four of the defect's structures and on the perfect cell, with the atoms held. Those are the states that were stable in r²SCAN or might become so, and the hybrid hasn't tested any other charge. The valence-band top is the perfect cell's highest level, moved by r²SCAN's step from its k-point to the true top, and the gap of 3.5 eV is DD-RSH-CAM's by our DFT code. DD-RSH-CAM's share of exact exchange falls from 100% at short range to 21% at long range, which is the inverse of the crystal's electronic permittivity, and is half way between at 0.4 Å.", "Only the nearest neighbours are listed, so longer bonds may be left out.", "The remaining notes are on the crystal's structure and ground state.", "The gap in r²SCAN+rVV10 is typically 20 to 30% too narrow, by our tests."], "caution": "Some of these results are doubtful; see the notes after them.", "values": {"host_band_gap_eV": 3.47, "stable_charges": [1, -1], "transition_levels": [{"charges": "+1/-1", "above_valence_band_eV": 1.57, "below_conduction_band_eV": 1.9}]}, "structure": {"cell": {"a": 9.302, "b": 4.739, "c": 9.03, "beta": 118.32}, "sites": [["Ba", "4e", 0, 0.1437, 0.25], ["S", "8f", 0.1612, 0.353, 0.0221]], "relaxed_in": "r²SCAN+rVV10", "starting_structure": "a measured one from the Crystallography Open Database"}, "ground_state": {"method": "r²SCAN+rVV10", "program": "our DFT code", "energy_above_hull_meV_per_atom": 6, "magnetic_order": "none"}, "notes_on_the_results": {"notes": ["As the Fermi level rises through the gap, the defect's charge goes from +1 to −1. (+1/−1) lies 1.57 eV above the valence-band top and 1.90 eV below the conduction-band bottom. It takes more than one electron at once (negative U), and there the charge 0 lies 0.24 eV higher.", "Counting from the valence-band top, the study from r²SCAN+rVV10's energies, in HSE06's gap of 2.7 eV, has (+1/−1) at 0.93 eV. That puts (+1/−1) 1.77 eV below HSE06's conduction-band bottom.", "At a charge of +1, it has 3 Ba at 2.68 to 2.70 Å, where S had 1 S at 2.11 Å (of which 1 S is now 3.55 Å away), and lies 1.0 Å off the site, and 2 S atoms have moved 1.0 Å off their sites. At a charge of −1, it has 4 Ba at 2.63 to 2.99 Å and 2 S at 2.82 to 3.17 Å, where S had 1 S at 2.11 Å (of which 1 S is now 3.25 Å away), and lies 1.7 Å off the site.", "At a charge of +1, DD-RSH-CAM leaves a force of 0.9 eV/Å, net of any in the perfect cell, on an atom, so that state might gain up to some tenths of an eV by relaxing.", "The remaining notes are on the crystal's structure and ground state.", "Learned potentials relaxed some other structures of this formula and put them higher, and DFT didn't calculate them, so one may still be lower."]}, "run_times": {"this_property": ["Our DFT code, r²SCAN DFPT permittivity and Born charges with their ground state (6 atoms, 98 k-points, further k-points of its own for the field's response): 14 s on 16 vCPUs (AMD EPYC).", "Our DFT code, RPA@r²SCAN dielectric matrix at one q-point with its ground state (6 atoms, 3 k-points, 731 empty bands, 150 eV screening cutoff): 6 s on 16 vCPUs (AMD EPYC).", "Our DFT code, DD-RSH-CAM single point (6 atoms, 64 k-points): 39 s on 16 vCPUs (AMD EPYC).", "Our DFT code, DD-RSH-CAM's screened stand-in single point with band energies (6 atoms, 64 k-points, bands at 2 k-points): 39 s on 16 vCPUs (AMD EPYC).", "Our DFT code, r²SCAN single point, 2 runs (6 atoms): 5 s (64 k-points) and 9 s (240 k-points) on 4 vCPUs (AMD EPYC).", "Our DFT code, r²SCAN single point with band energies, 3 runs (6 atoms): from 6 s (64 k-points, bands at 20 k-points) to 10 s (64 k-points, bands at 103 k-points) on 4 vCPUs (AMD EPYC), summing to 23 s.", "Our DFT code, HSE06 single point with band energies (6 atoms, 64 k-points, bands at 2 k-points): 34 s on 16 vCPUs (AMD EPYC).", "Our DFT code, r²SCAN DFPT Γ-point phonons, permittivity and Born charges with their ground state (6 atoms, 98 k-points, further k-points of its own for the field's response): 12 s on 16 vCPUs (AMD EPYC).", "pydefect, finite-size charge corrections, 22 runs: 2 to 3 s each on 4 vCPUs (AMD EPYC), summing to 48 s.", "Its runs, timed or not, include those on the perfect crystal, and the semilocal search for the defect's structures."]}}